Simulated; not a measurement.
{"what": "The passage of one Sb atom through monolayer 1T-TiS₂ with one S vacancy in the upper face.", "series": ["Metals through monolayer 1T-TiS₂ with one S vacancy in the upper face (the metal changes)", "Sb through openings in monolayer 1T-TiS₂ (the opening changes)", "Sb through sheets with one chalcogen vacancy in the upper face (the sheet changes)"], "method": "Plane-wave PAW DFT in our DFT code, with a smooth cutoff about 360 eV, Gaussian smearing of 0.05 eV, a dipole correction and a search for lower electronic states at each minimum and top. Structures, and every value that names no other method, are from r²SCAN+rVV10 on a shifted 2×2 k-mesh, at its own lattice constant. The values of HSE06+rVV10, rev-vdW-DF2, RPBE are single points at those structures, and not their own minima or saddles. HSE06's rVV10 has our DFT code's own fitted damping. RPBE has no dispersion. Each value under energies includes the change that r²SCAN+rVV10 gave on a shifted 4×4 k-mesh. The periodic cell is neutral, with one guest, and the sheet free-standing, with no substrate, metal film or field. Energies are static, with no zero-point or thermal terms, and with collinear spin and no spin–orbit coupling.", "search": "The learned potential PET-MAD-S 1.6 proposed the structures: it dropped the atom on up to ten spots of each face (or of one, where they're alike) and put it at 16 random places in the sheet, all within 2.6 Å of the defect's middle, and relaxed 5 ways through, of which 2 had their minima relaxed in DFT. The minima and tops given here were then relaxed in r²SCAN+rVV10, with every atom free and the cell fixed, the tops by a climbing elastic band. The atom was also dropped into the widest channel in r²SCAN+rVV10 itself. The path is the lowest over all those hops, which may be joined through copies by symmetry. Hops that looked far lower than the highest weren't climbed. No path was tried on which the atom stays behind in place of one of the sheet's, so a lower route may exist. The landings and the path were chosen on the coarser k-mesh. In choosing the deepest minimum, two more within 0.15 eV of the lowest were also compared on the finer one.", "lab_check": "The barriers are unchecked, as we found no measured one for a metal's passage through a known opening. Against related measurements, mostly on supported sheets or bulk crystals, r²SCAN+rVV10 missed two of our marks. Taking a top under the free atom's energy plus 0.3 eV as passable, it gave 4 of 5 reported outcomes (3 of them inferred with DFT's help), but not the only one that was blocked, Au at bilayer silica. For K on graphene it gave a binding 46% (0.46 eV) stronger, and a height just over 7% lower, than those on graphite, against marks of 25% and 7%. It met our marks on 6 bond lengths in graphene's holes (1.2% off on average; 4 are EXAFS fits of N-doped carbon powders) and on adatoms' sites and magnetism (5 of 6 right, but not Co's site).", "known_errors": "The search can miss a lower path or minimum. A second one, with other random starts and twice the effort, moved 5 of 58 random cases' barriers by over 0.1 eV: one down by 0.4 eV (53%), and four up by 8 to 14%. Another learned potential led DFT to a barrier over 0.1 eV lower in 2 of 27 (by 4 to 5%), and to such a deeper minimum in 1 of 28 (by 7% of its binding). Cells about twice as large moved 10 barriers by 0.05 eV on average (1.5% of their mean, but 45% of the smallest), and their binding energies by up to 7%, though the cases that depend most on the k-mesh weren't among them. In 4 cases VASP, on the same structures, differed by up to 0.02 eV in the barrier (at most 8%) and up to 0.13 eV in the binding energy (29% of that one).", "definitions": "A minimum counts if the guest has pulled none of the sheet's atoms from its place and lies within 3.4 Å of the defect's axis, or else only where no other was found. A landing is the lowest such one that an atom dropped from that side relaxed into, which can lie within the sheet, or at which the proposed paths stopped at over 1.9 Å from the middle on that side, if the way from there has the same top. A barrier is the path's top over that landing, so it leaves out the energy to get away again afterwards. The binding energy is the free atom's and the empty sheet's, less that of the deepest minimum that counts, which needn't lie on the path. A height is over the sheet's middle plane, as that lies about the atom. The solid metal is rhombohedral Sb.", "empty_sheet": {"cell": "Ti16S31", "unstrained_lattice_constant_A": 3.411, "faces_are_alike": false, "widest_straight_channel_radius_to_the_nuclei_A": 1.9, "cell_moment_muB": {"r²SCAN+rVV10": 1.98, "HSE06+rVV10": 2.0, "rev-vdW-DF2": 1.12, "RPBE": 1.4}, "work_function_of_the_upper_face_eV": 5.68, "about": "This is the lowest form that was found from starts near the plain cut. One whose atoms have hopped to other sites could be lower.", "largest_move_as_the_opening_relaxed_A": 0.4}, "free_atom_moment_muB": {"r²SCAN+rVV10": 3.0, "HSE06+rVV10": 3.0, "rev-vdW-DF2": 3.0, "RPBE": 3.0}, "energies": {"barrier_from_above_eV": {"r²SCAN+rVV10": 3.09, "HSE06+rVV10": 2.98, "rev-vdW-DF2": 2.86, "RPBE": 2.85}, "barrier_from_below_eV": {"r²SCAN+rVV10": 2.31, "HSE06+rVV10": 2.26, "rev-vdW-DF2": 2.13, "RPBE": 2.19}, "binding_energy_eV": {"r²SCAN+rVV10": 2.22, "HSE06+rVV10": 2.28, "rev-vdW-DF2": 2.5, "RPBE": 1.67}, "top_over_the_free_atom_eV": {"r²SCAN+rVV10": 0.87, "HSE06+rVV10": 0.69, "rev-vdW-DF2": 0.36, "RPBE": 1.18}, "deepest_minimum_over_the_solid_metal_eV": {"r²SCAN+rVV10": 0.57}, "top_over_the_solid_metal_eV": {"r²SCAN+rVV10": 3.66}, "deepest_minimum_over_an_adatom_on_the_perfect_sheet_eV": {"r²SCAN+rVV10": -0.69, "HSE06+rVV10": -1.0, "rev-vdW-DF2": -0.61, "RPBE": -0.48}, "top_over_an_adatom_on_the_perfect_sheet_eV": {"r²SCAN+rVV10": 2.4, "HSE06+rVV10": 1.97, "rev-vdW-DF2": 2.25, "RPBE": 2.37}}, "agreement": {"barrier_from_above": "The 4 functionals span 0.24 eV (8% of r²SCAN+rVV10's value), and agree on the sign.", "binding_energy": "The 4 functionals span 0.83 eV (37% of r²SCAN+rVV10's value), and agree on the sign.", "top_over_the_free_atom": "The 4 functionals span 0.82 eV (94% of r²SCAN+rVV10's value), and agree on the sign."}, "rates": {"about": "log₁₀ of the passages a second of an atom at the upper landing, by Arrhenius's law with an assumed, and not calculated, attempt frequency of 10¹³ per second. It leaves out getting away on the far side, and the atom's leaving by easier ways.", "at_100_C": {"r²SCAN+rVV10": -28.7, "HSE06+rVV10": -27.2, "rev-vdW-DF2": -25.6, "RPBE": -25.5, "spread_in_decades": 3.2}, "at_400_C": {"r²SCAN+rVV10": -10.1, "HSE06+rVV10": -9.3, "rev-vdW-DF2": -8.4, "RPBE": -8.3, "spread_in_decades": 1.8}}, "landing_from_above": {"height_A": 2.26, "nearest_neighbours_A": {"S": [2.52, 2.52], "Ti": [2.8]}, "guest_hirshfeld_moment_muB": 0.02, "guest_bader_charge_e": 0.56, "largest_move_of_a_sheet_atom_A": 0.31, "cell_moment_muB": {"r²SCAN+rVV10": 2.98, "HSE06+rVV10": 3.0, "rev-vdW-DF2": 2.16, "RPBE": 2.39}, "work_function_of_the_upper_face_eV": 5.4}, "landing_from_below": {"height_A": -3.0, "nearest_neighbours_A": {"S": [2.44, 2.44], "Ti": [2.95]}, "guest_hirshfeld_moment_muB": 0.01, "guest_bader_charge_e": 0.74, "largest_move_of_a_sheet_atom_A": 0.21, "cell_moment_muB": {"r²SCAN+rVV10": 2.99, "HSE06+rVV10": 3.0, "rev-vdW-DF2": 2.09, "RPBE": 2.57}, "work_function_of_the_upper_face_eV": 5.63}, "top_of_the_path": {"height_A": -1.91, "nearest_neighbours_A": {"S": [2.5, 2.52, 2.54], "Ti": [2.86]}, "guest_hirshfeld_moment_muB": 0.02, "guest_bader_charge_e": 0.67, "sheet_bonds_opened": ["S–Ti from 2.40 to 4.12 Å", "S–Ti from 2.40 to 4.09 Å"], "sheet_bonds_made": ["S–Ti from 4.01 to 2.53 Å"], "largest_move_of_a_sheet_atom_A": 1.26, "cell_moment_muB": {"r²SCAN+rVV10": 3.0, "HSE06+rVV10": 3.0, "rev-vdW-DF2": 2.4, "RPBE": 2.86}, "work_function_of_the_upper_face_eV": 5.62, "energy_of_bending_the_sheet_alone_eV": 4.16}, "path": {"about": "From above to below, in r²SCAN+rVV10, without the finer mesh. Energies count from the landing from above, and the images' include the smearing's entropy.", "steps": [{"minimum_eV": 0.0, "height_A": 2.26, "nearest_neighbours_A": {"S": [2.52, 2.52], "Ti": [2.8]}}, {"hop": "not climbed, as it looked far lower than the highest"}, {"minimum_eV": 1.52, "height_A": 0.21, "nearest_neighbours_A": {"S": [2.45, 2.45], "Ti": [2.78, 2.98, 2.98]}}, {"hop": "climbed", "top_eV": 3.08, "images_height_A": [0.21, -0.12, -0.76, -1.32, -1.91, -2.55, -2.8, -2.95, -3.0], "images_eV": [1.51, 1.67, 2.3, 2.92, 3.08, 2.62, 1.61, 0.95, 0.79], "images_cell_moment_muB": [3.0, 3.0, 4.8, 3.0, 3.0, 3.0, 3.0, 3.0, 3.0]}, {"minimum_eV": 0.78, "height_A": -3.0, "nearest_neighbours_A": {"S": [2.44, 2.44], "Ti": [2.95]}}], "crosses_this_far_from_the_axis_A": 1.1, "higher_paths_tops_eV": [3.28]}, "structures": {"about": "Cartesian positions in Å, from r²SCAN+rVV10, of the guest and of 24 of the sheet's atoms about its way.", "cell": [[13.645, 0.0, 0.0], [-6.822, 11.817, 0.0], [0.0, 0.0, 17.0]], "empty": ["Ti -1.99 1.11 -0.25", "S -1.68 -0.97 -1.39", "S -1.72 2.87 1.35", "S -3.55 2.06 -1.51", "Ti 1.76 -4.97 0.07", "Ti -0.02 -2.27 -0.25", "S 1.62 -2.92 1.35", "S 0.01 -4.10 -1.51", "Ti 2.00 1.15 -0.21", "S 3.35 0.04 1.37", "S 1.65 -0.95 -1.35", "Ti 0.01 3.92 -0.02", "S 1.71 2.89 1.37", "S 0.00 1.90 -1.35", "Ti 3.41 -1.94 -0.01", "S 3.41 -3.95 -1.38", "S 3.56 2.05 -1.51", "S -3.34 0.03 1.36", "S -5.14 -0.99 -1.39", "Ti -1.76 -4.99 0.05", "S 0.00 -5.90 1.46", "Ti -3.42 -1.97 0.00", "S -1.64 -2.91 1.36", "S -3.42 -3.96 -1.38"], "landing_from_above": ["Sb 0.92 0.53 2.09", "Ti -1.91 1.11 -0.22", "S -1.68 -0.97 -1.40", "S -1.65 2.85 1.39", "S -3.53 2.04 -1.46", "Ti 1.73 -5.00 0.10", "Ti 0.00 -2.22 -0.21", "S 1.65 -2.85 1.39", "S 0.00 -4.08 -1.46", "Ti 1.87 1.08 -0.49", "S 3.27 0.02 1.33", "S 1.69 -1.03 -1.50", "Ti -0.09 3.99 -0.07", "S 1.65 2.82 1.33", "S -0.05 1.98 -1.50", "Ti 3.41 -2.07 -0.07", "S 3.41 -4.00 -1.39", "S 3.60 2.08 -1.57", "S -3.31 0.03 1.39", "S -5.13 -0.98 -1.36", "Ti -1.74 -4.97 0.09", "S 0.00 -5.89 1.52", "Ti -3.39 -1.96 0.01", "S -1.63 -2.89 1.39", "S -3.41 -3.95 -1.36"], "landing_from_below": ["Sb 0.00 -1.25 -3.10", "Ti -1.97 1.29 -0.15", "S -1.67 -0.84 -1.36", "S -1.70 2.96 1.44", "S -3.55 2.09 -1.49", "Ti 1.73 -5.03 0.06", "Ti 0.00 -2.37 -0.37", "S 1.62 -2.91 1.28", "S 0.00 -4.29 -1.54", "Ti 1.97 1.29 -0.15", "S 3.28 0.00 1.29", "S 1.67 -0.84 -1.36", "Ti 0.00 3.97 0.04", "S 1.70 2.96 1.44", "S 0.00 1.98 -1.33", "Ti 3.49 -2.10 0.01", "S 3.42 -3.97 -1.42", "S 3.55 2.09 -1.48", "S -3.28 0.00 1.29", "S -5.13 -0.99 -1.40", "Ti -1.73 -5.03 0.06", "S 0.00 -5.93 1.50", "Ti -3.49 -2.10 0.01", "S -1.62 -2.91 1.28", "S -3.42 -3.97 -1.42"], "top_of_the_path": ["Sb -0.01 -1.80 -1.86", "Ti -2.06 1.10 -0.32", "S -2.32 -0.76 -1.77", "S -1.69 2.83 1.32", "S -3.65 2.12 -1.49", "Ti 2.03 -5.02 -0.04", "Ti -0.01 -3.16 0.65", "S 2.03 -2.94 1.52", "S 0.01 -4.26 -1.45", "Ti 2.06 1.12 -0.30", "S 3.34 0.04 1.35", "S 2.30 -0.78 -1.75", "Ti 0.00 3.86 -0.08", "S 1.69 2.84 1.32", "S 0.00 1.75 -1.38", "Ti 3.59 -1.89 -0.07", "S 3.50 -3.91 -1.46", "S 3.65 2.11 -1.50", "S -3.34 0.04 1.34", "S -5.28 -0.86 -1.37", "Ti -2.03 -5.02 -0.05", "S 0.00 -5.59 1.35", "Ti -3.59 -1.90 -0.08", "S -2.04 -2.94 1.52", "S -3.50 -3.91 -1.47"]}, "run_times": ["relaxation with r²SCAN+rVV10 in our DFT code (3 atoms): 6 s on 8 vCPUs (AMD EPYC).", "starting structures, relaxed by the learned potential PET-MAD-S 1.6 (47 atoms): 35 s on 4 vCPUs (AMD EPYC).", "r²SCAN+rVV10 relaxations in our DFT code, with searches for lower electronic states, 24 runs (47 to 48 atoms): 149 to 863 s each on 16 vCPUs (AMD EPYC, Intel Xeon).", "a search for resting places and paths, by the learned potential PET-MAD-S 1.6 (48 atoms): 464 s on 8 vCPUs (Intel Xeon).", "r²SCAN+rVV10 climbing elastic band in our DFT code, with a search for lower electronic states at its top, 2 runs (48 atoms): 2,668 to 3,102 s each on 16 vCPUs (Intel Xeon).", "single points in our DFT code, with searches for lower electronic states, by r²SCAN+rVV10, rev-vdW-DF2, RPBE, 7 runs (1 to 48 atoms): 31 to 912 s each on 16 vCPUs (AMD EPYC, AMD EPYC 9755, Intel Xeon, Intel Xeon 6975P-C).", "HSE06+rVV10 single point in our DFT code, started from r²SCAN+rVV10's, with searches for lower electronic states, 3 runs (48 atoms): 35 to 60 s each on one H100.", "single points in our DFT code, with searches for lower electronic states, by r²SCAN+rVV10 (47 atoms): 234 s on 16 vCPUs (Intel Xeon).", "HSE06+rVV10 single point in our DFT code, started from r²SCAN+rVV10's, with searches for lower electronic states, 2 runs (1 to 47 atoms): 11 to 37 s each on one H200.", "r²SCAN+rVV10 relaxation of the solid metal in our DFT code (2 atoms): 10 s on 8 vCPUs (AMD EPYC)."]}